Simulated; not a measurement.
{"formula": "YbIrIn5", "space_group": "P4/mmm", "property": "surface energy and work function", "of": {"face": "(1 1 2)", "termination": "2 In, with YbIrIn at 0.24 Å beneath it as cut"}, "method": {"name": "r²SCAN on a slab", "program": "dft", "known_error": "In our r²SCAN tests, work functions were 0.2 eV too low on average and up to 0.7 (37 faces of 16 crystals), and five elements' mean surface energies within 21% of measurement; compounds' are untested."}, "notes": ["The surface stress is rough: in our test on one face of a metal, it went from 0.8 to 1.9 N/m with the mesh and the thickness.", "The cut breaks 15.4 In–In (2.98 to 3.28 Å), 9.2 Yb–In (3.22 to 3.28 Å) and 6.2 Ir–In (2.76 Å) bonds per nm², for the two new faces together.", "The slab is bare and stoichiometric. A learned potential (PET-OMat) chose its cut and starting positions, from which r²SCAN relaxed it. A reconstruction may have been missed, and no other thickness was tried.", "The values leave out spin–orbit coupling.", "The remaining notes are on the crystal's structure and ground state.", "r²SCAN binds trivalent Yb too weakly, by about 0.6 eV for each Yb atom beyond its usual error, and divalent YbCl₂ by 0.4, in our tests against measurement. It also puts Yb's filled 4f levels too high, which narrows the gap of a compound of divalent Yb or closes it."], "structure": {"cell": {"a": 4.635, "c": 7.448}, "sites": [["Yb", "1a", 0, 0, 0], ["Ir", "1b", 0, 0, 0.5], ["In", "1c", 0.5, 0.5, 0], ["In", "4i", 0, 0.5, 0.2996]], "relaxed_in": "r²SCAN", "starting_structure": "a measured one from the Crystallography Open Database", "slab": {"atoms": 35, "thickness_A": 12.3, "surface_cell": {"a": 6.56, "b": 9.92, "gamma": 90.0}}}, "values": {"surface_energy_J_per_m2": 0.91, "work_function_eV": 4.12, "tensile_surface_stress_averaged_over_directions_N_per_m": 1.6, "outer_atoms_move_out_from_slab_middle_A": {"In": 0.21}}, "ground_state": {"method": "r²SCAN", "program": "dft", "energy_above_hull_meV_per_atom": 0, "magnetic_order": "none"}, "notes_on_the_results": {"notes": ["The remaining notes are on the crystal's structure and ground state.", "Spin–orbit coupling takes the ground state's density of states at the Fermi level from 0.37 to 0.49 per eV per atom."]}, "run_times": {"this_property": ["The learned potential PET-OMat, first guess at the structure, which DFT may not use (7 atoms): 7 s on 4 vCPUs (AMD EPYC).", "The learned potential PET-OMat, screening and relaxations of candidate slabs, 3 runs (at most 112 atoms): from 57 s (1 face) to 4.9 min (13 faces) on 16 vCPUs, summing to 6.8 min.", "r²SCAN relaxation in a fixed cell, 5 runs (cell with vacuum): from 24 s (14 atoms, 64 k-points, 4 steps) to 2.1 min (35 atoms, 24 k-points, 6 steps) on 16 vCPUs (Intel Xeon), summing to 5.8 min.", "r²SCAN single point, 6 runs: from 15 s (14 atoms, 9×9×9 k-mesh) to 1.8 min (42 atoms, 48 k-points, cell with vacuum) on 16 vCPUs (Intel Xeon), summing to 6.3 min.", "r²SCAN single point, 4 runs: from 25 s (7 atoms, 1,296 k-points) to 72 s (7 atoms, 1,458 k-points) on 4 vCPUs (Intel Xeon), summing to 3.7 min.", "Together these used 5.3 vCPU-hours.", "These runs were for 5 cuts of its faces together."]}}